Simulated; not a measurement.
{"step": "CCHCH2CCCH2CH2CHO* → CCHCH2CCCH2CH2CO* + H*", "face": "Ir(211)", "about": "Part of a network of reactions for the thermal atomic layer deposition of Ir on itself. The slab was cut from the crystal at rev-vdW-DF2's lattice (a = 3.859 Å), and is 8.5 Å thick, with its lowest 50% of atoms held. It has (111) terraces three atoms wide, between (100) steps. In rev-vdW-DF2's tests of this slab with Cl, CO and an adatom, a finer k-mesh than the energies' moved an energy of adsorption by up to 0.008 eV (0.4%), a wider cell (where the site was the same) by 0.009 eV (0.5%), and more held layers by 0.02 eV (1.2%), where the percentages are of those energies' mean size.", "method": "Plane-wave PAW DFT in our DFT code. rev-vdW-DF2 made the structures and vibrations, from starts that learned potentials proposed, and r²SCAN+rVV10, optB88-vdW and RPBE are single points on those structures. optB88-vdW is close kin to rev-vdW-DF2, so their agreement shows little, and RPBE has no dispersion, so it binds large fragments too weakly. A star marks what is adsorbed. Each fragment is alone in its cell on a clean face, where a film that grows is crowded and rough. Energies are electronic, with no zero-point energy unless they say so. The slab is Ir72, with its lowest 36 atoms held, in a cell of 1.09 nm² by 25 Å, with a dipole correction. Its k-mesh is 2×2 shifted for structures and 3×3 shifted for energies, which are extrapolated from a Gaussian smearing of 0.2 eV. Each energy had a search for lower electronic states. rev-vdW-DF2's also tested for a magnet, and the other methods have spin only where it found one. Wavenumbers are with the slab held still, so by the reduced mass the stretch of a bond to one of its atoms is too low, by up to about half where that atom is much the lighter. Reactants and products are each at their lowest found, and apart, from runs that aren't among those timed here. Atoms count as bonded within 1.22 times the sum of their covalent radii plus 0.1 Å, and hollows of different stacking aren't told apart.", "search": "The learned potential PET-MAD began 18 scans and 40 guesses with the bonds half made, and refined the lowest, which it also tried at 24 other places. Another learned potential climbed from 32 copies of the lowest tops. DFT tried 4 of the lowest paths, and a lower one may exist. Moves between sites and conformers are taken to be faster than the step. One calculator jumped between all these structures, which is the likely cause of any warning on its trajectory's energy.", "known_errors": ["Against 15 barriers of small molecules on Ru, Rh, Ir and NiAl, derived from measurements (three are those of functionals that match molecular beams, one of them RPBE), the mean absolute error was 0.41 eV (46% of the mean size) in rev-vdW-DF2, 0.50 (55%) in r²SCAN+rVV10, 0.35 (39%) in optB88-vdW and 0.16 (18%) in RPBE. On average rev-vdW-DF2 put the 7 from the gas 0.56 eV (77%) too low, the 5 splittings on the surface 0.29 eV (31%) too low and the 3 recombinations 0.28 eV (22%) too high. In rev-vdW-DF2, 29 differences between them of over 0.2 eV (0.87 on average) were 58% off, and 86% had the right sign. So rev-vdW-DF2 missed our pass mark (0.2 eV and 25%, with differences under 50% off and 85% right in sign). RPBE met it. Trends between faces are barely tested. No measured case had a halogen, a precursor or a large ligand, or was on Mo or a silicide.", "A random 162 steps were searched again on PET-MAD alone, about three times as hard and from another seed. In rev-vdW-DF2 its top was over 0.1 eV lower (about 14% of a typical barrier) in 24, and that much higher in 11. Only 10 of the lower ones were converged saddles that lead to the products, and those were at most 0.5 eV lower.", "As a test of the program alone, VASP made r²SCAN+rVV10 single points on the same structures for 1099 steps of smaller fragments without spin. Its barriers differed from our DFT code's by a mean 0.004 eV (0.6% of their mean size), and by at most 0.03."], "outcome": "The top is a saddle that was converged on DFT's forces, with a negative curvature along its mode. DFT relaxations from its two sides gave the structures before and after it. Those could stop at 0.05 eV/Å, so either may be a shelf and no true minimum.", "top_above_the_reactants_eV": {"rev-vdW-DF2": 0.42, "r²SCAN+rVV10": 0.35, "optB88-vdW": 0.5, "RPBE": 0.47, "range": "0.15 eV, 34% of their mean size (0.15 eV without RPBE)"}, "reaction_energy_eV": {"rev-vdW-DF2": -0.51, "r²SCAN+rVV10": -0.63, "optB88-vdW": -0.47, "RPBE": -0.81, "range": "0.34 eV, 56% of their mean size (0.16 eV without RPBE)", "signs": "agree"}, "rates": {"about": "By transition-state theory, at kT/h over the highest in free energy of the top and the two sides, with no tunnelling, diffusion or count of equivalent paths. Where two fragments meet, a constant is per site, and is to be multiplied by both coverages. The adsorbate's atoms vibrate harmonically on a rigid slab, with imaginary modes and those under 50 cm⁻¹ raised to that, which understates the entropy of what is loosely bound.", "°C": [200, 300, 400], "forward": {"rev-vdW-DF2_zero_point_change_to_the_top_eV": -0.12, "rev-vdW-DF2_prefactor_over_the_top_at_300_°C_per_s": "9.7e+12", "log10_rate_constant_per_s": {"rev-vdW-DF2": [9.7, 10.3, 10.8], "r²SCAN+rVV10": [10.5, 11.0, 11.4], "optB88-vdW": [8.9, 9.7, 10.2], "RPBE": [9.2, 9.9, 10.4], "range": [1.6, 1.3, 1.2], "range_without_RPBE": [1.6, 1.3, 1.2]}}, "backward": {"rev-vdW-DF2_zero_point_change_to_the_top_eV": 0.0, "rev-vdW-DF2_prefactor_over_the_top_at_300_°C_per_s": "2.2e+12", "log10_rate_constant_per_s": {"rev-vdW-DF2": [2.4, 4.1, 5.4], "r²SCAN+rVV10": [2.0, 3.8, 5.1], "optB88-vdW": [2.0, 3.8, 5.1], "RPBE": [-1.3, 1.1, 2.8], "range": [3.7, 3.0, 2.6], "range_without_RPBE": [0.4, 0.3, 0.3]}}}, "in_rev-vdW-DF2": {"apart": {"CCHCH2CCCH2CH2CHO*": "C to 3 Ir; C to 1 Ir (×2); C to 2 Ir (×2); O to 1 Ir", "CCHCH2CCCH2CH2CO*": "C to 3 Ir; C to 1 Ir (×2); C to 2 Ir (×2); O to 1 Ir", "H*": "H to 2 Ir"}, "along_the_path": {"before": {"eV_against_the_top_on_the_structures_mesh": -0.43, "parting_C15–H16_Å": 1.11, "bonded": "C to 3 Ir; C to 1 Ir (×2); C to 2 Ir (×2); O to 1 Ir"}, "top": {"eV_against_the_top_on_the_structures_mesh": 0.0, "parting_C15–H16_Å": 1.41, "bonded": "C to 3 Ir; C to 1 Ir (×2); C to 2 Ir (×2); H to 1 Ir; O to 1 Ir"}, "after": {"eV_against_the_top_on_the_structures_mesh": -0.49, "parting_C15–H16_Å": 2.68, "bonded": "C to 3 Ir; C to 1 Ir (×2); C to 2 Ir (×2); H to 2 Ir; O to 1 Ir"}}, "at_the_top": {"bonds_to_the_slab_Å": {"C1–Ir(s)": [2.0, 2.01, 2.16], "C2–Ir(s)": [2.28], "C7–Ir(s)": [2.09, 2.1], "C8–Ir(s)": [2.12, 2.15], "C15–Ir(s)": [2.05], "H16–Ir(s)": [1.72], "O17–Ir(s)": [2.1]}, "own_bonds_Å": {"C1–C2": 1.41, "C2–C4": 1.52, "C4–C7": 1.52, "C7–C8": 1.47, "C8–C9": 1.53, "C9–C12": 1.54, "C12–C15": 1.51, "C15–O17": 1.28}, "bader_charge_e": -0.88, "bader_charges_e": {"C1": -0.39, "C2": -0.06, "C4": 0.05, "C7": -0.21, "C8": -0.19, "C9": 0.04, "C12": 0.04, "C15": 0.66, "O17": -1.04}, "work_function_eV": {"clean": 5.53, "with_it": 4.52}, "d_band_centre_of_the_bonded_atoms_when_clean_eV": -2.08, "largest_move_of_a_slab_atom_Å": 0.19, "wavenumbers_cm-1": "584i 113 130 185 232 269 294 320 324 360 368 375 415 489 515 556 586 618 690 698 715 780 821 854 905 914 956 989 1023 1049 1092 1154 1161 1186 1226 1239 1260 1270 1366 1388 1395 1417 1429 1737 2881 2918 2936 2945 2982 3011 3015", "structure_Å": "C1 0.00 0.00 0.85; C2 -1.24 -0.15 1.50; H3 -1.55 0.63 2.20; C4 -1.89 -1.51 1.74; H5 -2.98 -1.34 1.78; H6 -1.59 -1.88 2.74; C7 -1.61 -2.56 0.68; C8 -0.44 -3.45 0.72; C9 0.47 -3.47 1.95; H10 0.46 -2.50 2.49; H11 1.50 -3.66 1.64; C12 0.01 -4.62 2.88; H13 0.73 -4.82 3.69; H14 -0.98 -4.39 3.31; C15 -0.09 -5.81 1.96; H16 -1.44 -6.14 1.69; O17 0.72 -6.79 2.07; Ir(s) 0.84 -1.06 -0.63; Ir(s) -1.44 0.63 -0.63; Ir(s) 1.10 1.47 0.03; Ir(s) -1.72 -1.95 -1.33; Ir(s) -3.20 -3.73 -0.01; Ir(s) 0.40 -3.63 -1.22; Ir(s) -1.04 -5.43 0.18; Ir(s) 1.07 -7.17 0.03"}}, "run_times": ["a search for a fragment's poses with the learned potential PET-MAD (89 atoms): 603 s on 16 vCPUs (AMD EPYC).", "a search for a step's saddles with the learned potential PET-MAD (89 atoms): 1,427 s on 16 vCPUs (AMD EPYC).", "rev-vdW-DF2 search for a saddle and its ends in our DFT code, with the learned potential PET-MAD choosing the steps, 2 runs (89 atoms): 544 to 1,867 s each on 16 vCPUs (AMD EPYC, Intel Xeon).", "rev-vdW-DF2 relaxation of a slab in our DFT code (72 atoms): 37 s on 16 vCPUs (AMD EPYC).", "rev-vdW-DF2 single point on a slab in our DFT code, with a search for lower electronic states, 3 runs (72 to 89 atoms): 23 to 324 s each on 16 vCPUs (AMD EPYC).", "r²SCAN+rVV10 single point on a slab in our DFT code, with a search for lower electronic states, 2 runs (72 to 89 atoms): 120 to 207 s each on 16 vCPUs (AMD EPYC).", "optB88-vdW single point on a slab in our DFT code, with a search for lower electronic states, 2 runs (72 to 89 atoms): 48 to 92 s each on 16 vCPUs (AMD EPYC, Intel Xeon).", "RPBE single point on a slab in our DFT code, with a search for lower electronic states, 2 runs (72 to 89 atoms): 37 to 52 s each on 16 vCPUs (AMD EPYC).", "searches for saddles and their ends with a learned potential, and not DFT (89 atoms): 43 s on one shared H100.", "rev-vdW-DF2 force constants of an adsorbate by finite differences in our DFT code, 3 runs (89 atoms): 540 to 1,992 s each on 16 vCPUs (AMD EPYC, Intel Xeon)."]}